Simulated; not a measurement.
{"formula": "La5Y3", "space_group": "P4/mmm", "property": "plasma frequency and Fermi velocity", "method": {"name": "r²SCAN", "program": "The DFT code and BoltzTraP2 26.3.1", "known_error": "In our tests on 28 metals, its plasma frequencies missed the measured ones by 13% in the median and were mostly too high, most of all in the magnets Fe and FeSn, at 1.7 and 2.6 times the measured."}, "notes": ["BoltzTraP2 interpolated the bands from 684 irreducible k-points. The sums over the Fermi surface are at 300 K, without spin–orbit coupling. The plasma frequency is Drude's, unscreened. All electrons are taken to have one mean free path λ, which isn't calculated. Correlations that make electrons heavier are left out.", "These are the figures of the magnetic order that is given, and can change much with that order.", "The remaining notes are on the crystal's structure and ground state.", "r²SCAN can give a metal moments that are too large, or that the real one lacks, and can choose the wrong order."], "structure": {"cell": {"a": 3.768, "c": 20.589}, "sites": [["La", "1a", 0, 0, 0], ["La", "2g", 0, 0, 0.2446], ["La", "2h", 0.5, 0.5, 0.3715], ["Y", "1b", 0, 0, 0.5], ["Y", "2h", 0.5, 0.5, 0.1215]], "relaxed_in": "r²SCAN", "starting_structure": "a calculated one from the Alexandria database"}, "values": {"plasma_frequency_eV": 3.02, "rms_fermi_velocity_1e5_m_per_s": 3.56, "resistivity_times_mean_free_path_1e-16_ohm_m2": 20.7, "lowest_plasma_frequency_eV": 1.38, "highest_plasma_frequency_eV": 3.57, "resistivity_times_mean_free_path_along_best_axis_1e-16_ohm_m2": 14.8, "resistivity_times_mean_free_path_along_worst_axis_1e-16_ohm_m2": 99.2}, "ground_state": {"method": "r²SCAN", "program": "dft", "energy_above_hull_meV_per_atom": 8, "magnetic_order": "antiferromagnetic"}, "notes_on_the_results": {"notes": ["The plasma frequency is 3.57 eV in the ab plane and 1.38 along c, with a root mean square of 3.02. On their own k-mesh, these sums have 1.01 states per eV and atom at the Fermi level.", "The resistivity times λ is 14.8 × 10⁻¹⁶ Ω m² in the ab plane and 99.2 along c, with a harmonic mean of 20.7."]}, "run_times": {"this_property": ["r²SCAN single point with band energies, 10 runs (16 atoms, 196 k-points, spin-polarised): from 47 s (bands at 28 k-points) to 9.1 min (bands at 320 k-points) on 16 vCPUs, summing to 38 min.", "BoltzTraP2, band interpolation and Boltzmann transport, 5 runs (16 atoms, 40 bands): from 4 s (28 irreducible k-points) to 11 s (684 irreducible k-points) on 4 vCPUs (Intel Xeon), summing to 35 s.", "Together these used 10 vCPU-hours."]}}